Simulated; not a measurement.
{"formula": "Ca2CuO3", "space_group": "Immm", "property": "the elastic constants, and the bulk, shear and Young's moduli", "method": {"name": "small strains, starting from the crystal as relaxed in optB88-vdW", "program": "VASP 6.6.1", "run_in": "optB88-vdW", "as_run": ["VASP strained the relaxed crystal, in optB88-vdW."], "by_quantity": ["bulk modulus: optB88-vdW, Hill's mean"], "in_general": "The cell is strained slightly along each independent direction, its atoms are relaxed, and the elastic constants are read from the stresses, in the ground state's own method and magnetic order. The moduli are Hill's means for a dense polycrystal at 0 K. They say how a perfect crystal gives at first, and nothing of when it yields or breaks. Our DFT code, VASP or ABINIT gives the forces and stresses, and our own scripts fit the constants to them. Outside our DFT code they also relax the atoms, and they correct VASP's stress for its cutoff."}, "notes": ["VASP strained the relaxed crystal, in optB88-vdW."], "values": {"bulk_modulus_in_GPa": 119, "shear_modulus_in_GPa": 66, "Young's_modulus_in_GPa": 167}, "structure": {"cell": {"a": 3.247, "b": 3.808, "c": 12.156}, "sites": [["Ca", "4i", 0, 0, 0.3506], ["Cu", "2a", 0, 0, 0], ["O", "2d", 0.5, 0, 0.5], ["O", "4i", 0, 0, 0.1612]], "relaxed_in": "optB88-vdW", "starting_structure": "a measured one from the Crystallography Open Database"}, "notes_on_the_results": {"notes": ["Elastic constants in GPa (atoms relaxed under strains of about 1%, x along a and y in the plane of a and b, averaged over magnetic domains): C₁₁ = 184, C₁₂ = 35.5, C₁₃ = 47.2, C₂₂ = 262, C₂₃ = 119, C₃₃ = 264, C₄₄ = 104, C₅₅ = 45.1, C₆₆ = 38.8.", "A polycrystal, by Hill's mean: bulk modulus 119 GPa, shear modulus 66.0 GPa, Young's modulus 167 GPa, Poisson's ratio 0.27."]}, "run_times": {"this_calculation": ["The learned potential PET-OMat, finite-difference Hessian to precondition DFT's relaxation, 9 runs (12 atoms): 9 to 10 s each on 4 vCPUs (AMD EPYC), summing to 88 s.", "VASP, optB88-vdW relaxation in a fixed cell for the elastic constants, 9 runs (12 atoms, 12×12×12 k-mesh, spin-polarised, 2 steps): 56 min to 2.9 h each on 16 vCPUs, summing to 15 h.", "Together these used 248 vCPU-hours."]}}